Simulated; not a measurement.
{"material": "amorphous Sn₆₃Zn₃₂Zr₅ oxide", "family": "amorphous oxide semiconductors", "design": {"base": "Sn", "second": "Zn", "second_percent": 32, "third": "Zr", "third_percent": 5, "fourth": null, "fourth_percent": 0}, "nominal_atomic_percent": {"O": 62.69, "Sn": 23.51, "Zn": 11.94, "Zr": 1.87}, "method": "One cell of this glass, which learned potentials quenched from the melt and DFT then relaxed. One cell's values scatter about the glass's. Springs kept the hot anions from pairing. So fast a quench leaves more disorder than a real glass has, and the composition may really crystallise or unmix. VASP then calculated the cells in r²SCAN+rVV10 at one k-point, without spin. A cell counts as relaxed if no force is over 0.15 eV/Å. A learned potential proposes how the ions follow a strain or a field, and directions in which it slides are pinned. That can leave one cell's modulus a fifth too high. The moduli are Voigt's averages, an upper bound. Neighbours are counted within 1.32 times the cation's usual distance to its three nearest anions, and their means are over the cations. The mean bond length averages each kind of bond's median. The formation energy is from the elements' crystals and molecules, whose runs had their own cutoff and k-meshes, with no correction. The electrons' responses are plain r²SCAN's. ε∞ is from our DFT code, by perturbation theory on a 3×3×3 mesh, with the cells as VASP had relaxed them. The ions' part of κ is VASP's, with Born charges from a finite field at one k-point. The spectrum is VASP's, of independent electrons on a 3×3×3 mesh, with the empty bands raised by HSE06's shift. Tauc's line is fitted where α is 30,000 to 200,000 per cm, and no gap is given where it ends well below the cells' lowest transitions. The index is at 633 nm, from our DFT code's ε∞, with that spectrum's dispersion.", "check_against_measurements": {"summary": "Against measurements on dense films and bulk glasses of oxides and oxynitrides, this method's mean error, and its root-mean-square error in a change, were: density 1% low and 5% (45 cases); Young's modulus 18% low and 21% (29 cases); index 1% high and 3% (34 cases); dielectric constant κ 3% low and 37% (76 cases); Tauc gap 13% low and 23% (31 cases, and 1 with no value). Over amorphous materials of all sorts, they were 1% high and 2% for 50 bond lengths, and 1% high and 13% for 53 coordination numbers. No formation energy or thermal conductivity was compared. Those cases had ε∞ from VASP's finite field at one k-point, so the index and κ with our DFT code's ε∞ haven't been compared with measurements.", "properties": {"density": {"bar": "met", "least_change_taken_as_resolved": "12%"}, "Young's modulus": {"bar": "missed, with an error in a change of 21% (23% among films), against a bar of 11% and 64% for predicting no change", "least_change_taken_as_resolved": "26%"}, "refractive index": {"bar": "missed, with an error in a change of 4.1% among films, against a bar of 3.5% and 19% for predicting no change", "least_change_taken_as_resolved": "7%"}, "dielectric constant κ": {"bar": "missed, with an error in a change of 37% (45% among films), against a bar of 15% and 90% for predicting no change", "least_change_taken_as_resolved": "57%"}, "mean bond length": {"bar": "missed, with an error in a change of 2.7% among films, against a bar of 2% and 22% for predicting no change", "least_change_taken_as_resolved": "4%"}, "mean coordination number": {"bar": "missed, with an error in a change of 13% (15% among films), against a bar of 10% and 69% for predicting no change", "least_change_taken_as_resolved": "17%"}}}, "atoms_in_the_cell": {"O": 64, "Sn": 24, "Zn": 12, "Zr": 2}, "density_g_per_cm3": 6.231, "youngs_modulus_gpa": 99.608, "mean_coordination": 5.316, "mean_bond_length_angstrom": 2.042, "formation_energy_ev_per_atom": -1.811, "static_dielectric_constant": 14.964, "refractive_index": 2.113, "bulk_modulus_gpa": 100.834, "shear_modulus_gpa": 37.296, "electronic_dielectric_constant": 4.259, "hse06_gap_between_levels_at_gamma_ev": 2.67, "failures": [], "structure_from_the_learned_potential": {"cubic_cell_side_angstrom": 10.906, "positions_angstrom": {"O": [[7.011, 6.936, 10.493], [3.849, 3.298, 2.996], [3.215, 7.983, 8.584], [6.209, 0.177, 8.469], [9.347, 8.3, 3.473], [8.626, 8.835, 8.993], [4.935, 9.385, 10.189], [2.212, 9.517, 5.197], [0.785, 4.076, 4.11], [4.139, 10.093, 3.716], [1.211, 7.293, 3.556], [9.185, 2.574, 2.608], [8.111, 1.947, 7.958], [4.604, 5.318, 7.79], [0.653, 9.334, 8.135], [3.26, 10.769, 7.751], [7.203, 8.417, 1.806], [4.183, 7.062, 4.395], [8.124, 10.561, 6.619], [6.241, 6.053, 2.53], [5.673, 1.753, 10.646], [2.407, 4.504, 6.65], [10.15, 0.663, 8.845], [6.482, 4.152, 9.652], [8.962, 5.208, 0.592], [5.976, 7.778, 7.826], [1.853, 9.889, 10.445], [1.399, 1.532, 10.364], [8.158, 0.206, 3.9], [10.101, 8.183, 0.575], [6.906, 8.795, 4.461], [1.272, 1.365, 2.949], [5.095, 4.488, 5.181], [4.415, 6.435, 10.515], [9.752, 1.857, 5.664], [7.796, 3.39, 5.048], [1.878, 5.009, 9.353], [4.887, 9.414, 6.229], [6.121, 3.608, 1.783], [1.223, 1.978, 7.721], [10.498, 6.672, 9.062], [4.053, 8.353, 1.635], [0.863, 4.792, 0.984], [7.87, 10.492, 10.796], [8.396, 2.155, 0.172], [9.625, 7.921, 6.238], [7.82, 5.708, 7.842], [1.426, 6.841, 6.55], [3.125, 1.893, 5.467], [5.734, 0.786, 5.05], [6.407, 0.551, 1.95], [10.422, 0.344, 1.111], [10.277, 3.472, 9.373], [6.996, 6.506, 5.188], [1.521, 9.613, 2.422], [6.009, 2.7, 6.854], [3.132, 5.762, 2.264], [1.749, 7.181, 0.123], [10.663, 10.141, 5.287], [3.626, 0.688, 1.236], [3.435, 3.533, 0.074], [10.022, 4.354, 6.458], [3.959, 2.603, 8.329], [9.126, 5.447, 4.099]], "Sn": [[5.907, 2.303, 8.797], [4.552, 2.435, 1.312], [6.121, 10.386, 3.553], [3.762, 0.011, 5.629], [2.769, 5.37, 0.323], [8.264, 10.787, 8.67], [10.593, 5.191, 10.32], [1.645, 0.369, 1.184], [8.12, 5.135, 5.973], [8.8, 9.461, 5.076], [4.099, 3.432, 6.492], [10.181, 2.496, 7.573], [4.863, 9.437, 8.191], [2.987, 8.357, 3.386], [8.229, 8.471, 0.056], [2.765, 6.118, 7.885], [3.273, 8.378, 10.674], [6.061, 6.088, 8.941], [1.441, 0.198, 8.705], [7.781, 7.042, 3.377], [7.527, 3.906, 0.47], [9.749, 3.406, 4.258], [4.658, 5.19, 3.447], [0.664, 8.634, 6.277]], "Zn": [[5.639, 7.241, 1.099], [2.267, 2.683, 3.851], [5.81, 10.797, 0.201], [0.93, 10.785, 4.011], [9.009, 7.268, 7.956], [0.372, 8.292, 9.894], [0.019, 8.282, 2.305], [5.539, 7.635, 5.76], [0.81, 5.159, 5.783], [2.351, 3.0, 9.317], [1.145, 5.53, 2.792], [10.291, 1.817, 10.521]], "Zr": [[8.61, 0.882, 1.789], [7.457, 1.54, 5.88]]}}, "structure_relaxed_by_dft": {"cubic_cell_side_angstrom": 10.885, "positions_angstrom": {"O": [[6.997, 6.923, 10.483], [3.858, 3.283, 3.009], [3.2, 7.967, 8.569], [6.198, 0.178, 8.441], [9.343, 8.291, 3.459], [8.615, 8.814, 8.973], [4.923, 9.357, 10.171], [2.211, 9.5, 5.189], [0.776, 4.062, 4.109], [4.13, 10.077, 3.708], [1.212, 7.281, 3.572], [9.147, 2.61, 2.535], [8.106, 1.95, 7.94], [4.585, 5.298, 7.788], [0.644, 9.318, 8.098], [3.248, 10.748, 7.745], [7.188, 8.425, 1.809], [4.197, 7.049, 4.377], [8.123, 10.544, 6.607], [6.257, 6.032, 2.508], [5.639, 1.733, 10.622], [2.396, 4.483, 6.634], [10.134, 0.657, 8.841], [6.482, 4.147, 9.663], [8.959, 5.233, 0.611], [5.958, 7.756, 7.823], [1.841, 9.863, 10.42], [1.398, 1.532, 10.346], [8.146, 0.222, 3.876], [10.084, 8.149, 0.564], [6.9, 8.783, 4.453], [1.263, 1.381, 2.933], [5.097, 4.503, 5.189], [4.401, 6.421, 10.499], [9.74, 1.867, 5.639], [7.77, 3.375, 4.987], [1.877, 4.994, 9.345], [4.88, 9.393, 6.218], [6.114, 3.599, 1.805], [1.216, 1.972, 7.689], [10.484, 6.653, 9.025], [4.042, 8.344, 1.63], [0.863, 4.767, 1.0], [7.85, 10.476, 10.782], [8.349, 2.146, 0.141], [9.597, 7.896, 6.211], [7.782, 5.681, 7.815], [1.428, 6.828, 6.527], [3.132, 1.89, 5.459], [5.726, 0.78, 5.053], [6.364, 0.58, 1.95], [10.392, 0.337, 1.11], [10.246, 3.478, 9.364], [6.991, 6.493, 5.162], [1.521, 9.594, 2.413], [6.023, 2.722, 6.847], [3.134, 5.748, 2.277], [1.734, 7.156, 0.138], [10.639, 10.138, 5.274], [3.615, 0.67, 1.235], [3.443, 3.517, 0.093], [9.982, 4.357, 6.467], [3.966, 2.584, 8.319], [9.117, 5.431, 4.071]], "Sn": [[5.917, 2.309, 8.793], [4.557, 2.41, 1.326], [6.106, 10.368, 3.544], [3.75, 0.007, 5.62], [2.77, 5.346, 0.341], [8.251, 10.764, 8.658], [10.591, 5.195, 10.308], [1.635, 0.368, 1.179], [8.087, 5.104, 5.945], [8.784, 9.448, 5.061], [4.1, 3.43, 6.49], [10.158, 2.51, 7.558], [4.847, 9.42, 8.177], [2.987, 8.337, 3.382], [8.214, 8.455, 0.055], [2.749, 6.1, 7.871], [3.258, 8.353, 10.654], [6.043, 6.066, 8.937], [1.426, 0.198, 8.688], [7.784, 7.032, 3.362], [7.536, 3.914, 0.509], [9.726, 3.39, 4.209], [4.681, 5.167, 3.434], [0.655, 8.611, 6.244]], "Zn": [[5.63, 7.239, 1.099], [2.26, 2.69, 3.856], [5.775, 10.763, 0.213], [0.929, 10.776, 3.998], [8.979, 7.238, 7.931], [0.364, 8.288, 9.854], [0.034, 8.259, 2.287], [5.528, 7.603, 5.767], [0.79, 5.145, 5.785], [2.357, 2.989, 9.3], [1.145, 5.519, 2.804], [10.264, 1.83, 10.516]], "Zr": [[8.575, 0.875, 1.771], [7.443, 1.542, 5.867]]}}, "run_times": ["r²SCAN response to a field in our DFT code, 4 runs (99 to 102 atoms): 28 to 36 s each on one H100."]}